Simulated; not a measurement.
{"formula": "Co3SiH", "space_group": "Pm-3m", "property": "magnetic ground state among collinear orders", "method": {"name": "r²SCAN", "program": "dft", "known_error": "On metals of V to Ni other than oxides and halides in our tests, it told rightly whether a magnet has a net moment or is an antiferromagnet in 82 of 96, made strong magnets' net moments 14% too large on average, and gave moments to 13 of 22 that have no magnetic order. Its competing phases and elements may have used any of our builds. Put on one zero, their energies agreed within 0.13 meV per atom in nine of ten, but about one magnetic run in fifty ended in another state."}, "notes": ["The moments are spins alone, and a site's is that within a sphere whose radius is about 0.4 of its atom's shortest bond.", "Plain r²SCAN's moments in the antiferromagnetic metals that we tested were about right where the measured ones are large, but 1 to 2 μB too high where those are about 2 μB or less. Plain r²SCAN also gives moments, small or large, to many metals that have no magnetic order."], "caution": "Some of these results are doubtful; see the notes after them.", "values": {"magnetic_order": "antiferromagnetic", "kind_of_order_is_decided_in_this_method": true, "net_moment_μB_per_formula_unit": 0.0, "site_moments_μB": {"Co": [0.54, -0.54, 0.0]}, "list_of_orders": [{"order": "the ground state's order (spins opposed in half of the other Co–Co pairs at 3.49 Å)", "energy_meV_per_magnetic_atom": -6.6}, {"order": "spins opposed in all of the other Co–Co pairs at 3.49 Å (0.8 μB on only 1/3 of the Co)", "energy_meV_per_magnetic_atom": -6.6}, {"order": "no moments", "energy_meV_per_magnetic_atom": 0}]}, "structure": {"cell": {"a": 3.499}, "sites": [["Co", "3c", 0, 0.5, 0.5], ["Si", "1a", 0, 0, 0], ["H", "1b", 0.5, 0.5, 0.5]], "relaxed_in": "r²SCAN", "starting_structure": "a calculated one from the Open Quantum Materials Database"}, "ground_state": {"method": "r²SCAN", "program": "dft", "energy_above_hull_meV_per_atom": 77}, "notes_on_the_results": {"notes": ["By their coarse meshes of k-points, the list's energies can be several meV off.", "Another structure of this formula, one from OQMD in space group I4/mcm, lies 32 meV per atom below the crystal.", "Spins are parallel out to 2.47 Å, and opposed in 1/3 of the Co–Co pairs at 3.50 Å and in all at 4.29 Å. The spins form alternating (100) layers, 3.5 Å apart. DFT often gives a metal weak moments that the real one lacks, so this one's may not be real.", "This is the lowest state found from eight collinear starts. The list's distances and energies, per magnetic atom, are from rougher runs with fewer k-points, on the structure relaxed from parallel spins. With the two compared states relaxed and with the full k-points, this state lies 8.5 meV per magnetic atom below the state without moments. The atoms that count as magnetic here are 2/3 of the Co.", "In its magnetic order, a distortion strains the crystal by up to 1.0%, which is averaged out in the structure that is given. Before that averaging, 2/3 of Co has 2 H at 1.74 Å and 1/3 has 2 H at 1.77 Å."]}}